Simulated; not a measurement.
{"formula": "Ba4LaTiNb3O15", "space_group": "P3m1", "property": "refractive index and optical absorption", "method": {"name": "r²SCAN by independent particles, moved to HSE06's gap, without excitons, local fields, phonons or spin–orbit coupling", "program": "dft", "known_error": "In our tests on 54 crystals with direct gaps over 1.2 eV, it missed the refractive index measured below the gap by 3% on average, while Abbe numbers were about a quarter too high, and absorption near the edge was often only half the measured."}, "notes": ["r²SCAN misplaces the f levels of La, so the transitions from or to them are unreliable.", "The onsets share the error of HSE06's gap. In our tests on 35 oxides of early transition metals to which it gave over 4 eV, HSE06's gap was always wider than the measured one, mostly an edge of absorption, by 1.0 eV on average.", "The remaining notes are on the crystal's structure and ground state.", "In a wide-gap oxide of Ti, V, Nb, Ta, Mo or W, the gap in r²SCAN is typically 0 to 15% below the measured edge of absorption, by our tests."], "caution": "The crystal's structure or ground state is in some doubt; see the notes after the results.", "values": {"refractive_index_at_long_wavelengths": 2.19, "electronic_permittivity": 4.78, "refractive_index_at_589_nm": 2.25, "refractive_index_at_589_nm_by_polarisation": {"across c": 2.27, "along c": 2.2}, "birefringence_at_long_wavelengths": 0.068, "birefringence_at_589_nm": 0.074, "abbe_number": 26, "onset_of_direct_absorption_at_1_per_μm_eV": 4.44, "onset_above_band_gap_eV": 0.27, "onset_of_direct_absorption_at_10_per_μm_eV": 4.64, "direct_absorption_at_589_nm_per_μm": 0, "efficiency_of_an_ideal_solar_cell_0.5_μm_thick_by_direct_absorption_percent": 0.0}, "structure": {"cell": {"a": 5.74, "c": 11.538}, "sites": [["Ba", "1a", 0, 0, 0], ["Ba", "1a", 0, 0, 0.3754], ["Ba", "1b", "1/3", "2/3", 0.5874], ["Ba", "1c", "2/3", "1/3", 0.7924], ["La", "1b", "1/3", "2/3", 0.2362], ["Ti", "1b", "1/3", "2/3", 0.9057], ["Nb", "1a", 0, 0, 0.6933], ["Nb", "1c", "2/3", "1/3", 0.1094], ["Nb", "1c", "2/3", "1/3", 0.4725], ["O", "3d", 0.1651, 0.8349, 0.7879], ["O", "3d", 0.4958, 0.5042, 0.9874], ["O", "3d", 0.5002, 0.4998, 0.3921], ["O", "3d", 0.8316, 0.1684, 0.1847], ["O", "3d", 0.8343, 0.1657, 0.5889]], "relaxed_in": "r²SCAN", "starting_structure": "a calculated one from the Alexandria database"}, "ground_state": {"method": "r²SCAN", "program": "dft", "energy_above_hull_meV_per_atom": 40, "magnetic_order": "none"}, "notes_on_the_results": {"notes": ["Every transition is moved up by 1.02 eV, which makes the least direct gap 4.20 eV, as in HSE06. The band gap in HSE06 is 4.17 eV, and without phonons nothing is absorbed between the two.", "The transition across r²SCAN's least direct gap, at A, is forbidden or nearly so: its Kane energy 2|p|²/m is under 0.01 eV. The first transition at that point whose mean Kane energy is 1 eV or more lies 0.28 eV higher.", "The polarisations' onsets lie close together: their spread, from where one reaches 1 per μm to where all do, is 0.05 eV.", "Up to 11 eV, the mean ε₂, smoothed by 0.1 eV, has a peak of 6.8 at 6.5 eV.", "The remaining notes are on the crystal's structure and ground state.", "Another structure of this formula, one from the Materials Project in space group P3m1 too but with its atoms arranged differently, lies 25 meV per atom below the crystal."]}, "run_times": {"this_property": ["HSE06 single point with band energies (24 atoms, 36 k-points, bands at 4 k-points): 57 s on 16 vCPUs (AMD EPYC).", "r²SCAN single point with independent-particle optics (24 atoms, 75 k-points, 219 bands, k·p interpolation between the k-points): 1.8 min on 4 vCPUs (AMD EPYC).", "r²SCAN single point with independent-particle optics (24 atoms, 75 k-points, 1 k-point for the optics, 90 empty bands): 46 s on 4 vCPUs (AMD EPYC).", "Together these used 26 vCPU-minutes."]}}